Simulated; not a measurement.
{"formula": "ZrSi2", "space_group": "P6_222", "property": "Bader charges", "method": {"name": "r²SCAN, with Bader's analysis of the density", "program": "our DFT code", "known_error": "In our tests on over 100 crystals, our DFT code's and VASP's mean charges of an element differed by 0.01 e in the median, and by about 0.3 e at most, in perchlorates, where our DFT code's match a calculation with all the electrons."}, "notes": ["A Bader charge is not an oxidation state: in a salt it's usually smaller, and in an alloy it also counts how the atoms share the space.", "Our own script averages the atoms' charges, and gives any maximum of the density on a bond between two like atoms of a non-metal or metalloid to those atoms.", "Electrons between the atoms, as in an electride, count as an atom's unless the density has a maximum there."], "structure": {"cell": {"a": 5.003, "c": 6.902}, "sites": [["Zr", "3c", 0.5, 0, 0], ["Si", "6i", 0.1567, 0.3134, 0]], "relaxed_in": "r²SCAN", "starting_structure": "a calculated one from the Alexandria database"}, "values": {"mean_charges_e": {"Zr": 1.38, "Si": -0.69}, "mean_basin_volumes_Å3": {"Zr": 13.8, "Si": 18.1}}, "ground_state": {"method": "r²SCAN", "program": "our DFT code", "energy_above_hull_meV_per_atom": 169, "magnetic_order": "none"}, "notes_on_the_results": {"notes": ["The remaining notes are on the crystal's structure and ground state.", "The crystal lies 169 meV per atom above another structure of this formula, a measured one (COD 1532424) in space group Cmcm."]}, "run_times": {"this_property": ["Our DFT code, r²SCAN single point with Bader charges (9 atoms, 700 k-points): 16 s on 4 vCPUs (AMD EPYC)."]}}